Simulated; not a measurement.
{"formula": "YSF", "space_group": "P6_3/mmc", "property": "band gap under pressure", "method": {"name": "r²SCAN, from cells of slightly less and more volume with the shape and atoms relaxed, at 0 K", "program": "dft", "known_error": "In our tests of r²SCAN on nine mostly stiff crystals without moments, the gap's dE/d ln V was on average 1.0 eV from the measured one and its dE/dP 7 meV per GPa, though a soft crystal's error per GPa can be many times that."}, "notes": ["The remaining notes are on the crystal's structure and ground state.", "A real form can lie above another if it is made at high pressure or temperature. DFT can also misrank two forms, as r²SCAN puts rutile above anatase, and hcp Co above bcc.", "The gap in r²SCAN is typically 20 to 30% too narrow, by our tests."], "caution": "Some of these results are doubtful; see the notes after them.", "values": {"gap_slope_with_pressure_meV_per_GPa": -3.9, "gap_slope_with_log_volume_eV": 0.35, "least_direct_gap_slope_with_log_volume_eV": -0.07, "hydrostatic_bulk_modulus_GPa": 89.9}, "structure": {"cell": {"a": 4.039, "c": 16.784}, "sites": [["Y", "2a", 0, 0, 0], ["Y", "2c", "1/3", "2/3", 0.25], ["S", "4f", "1/3", "2/3", 0.0861], ["F", "2b", 0, 0, 0.25], ["F", "2d", "1/3", "2/3", 0.75]], "relaxed_in": "r²SCAN", "starting_structure": "a measured one from the Crystallography Open Database"}, "ground_state": {"method": "r²SCAN", "program": "dft", "energy_above_hull_meV_per_atom": 40, "band_gap_eV": 2.97, "magnetic_order": "none"}, "notes_on_the_results": {"notes": ["With 2% less and more volume (steps of 0.02 in ln V), and the shape and atoms relaxed, the pressure changes by +1.87 and −1.72 GPa, which is a bulk modulus of 89.9 GPa. Each 1% of volume changes a by 0.30% and c by 0.41%.", "The r²SCAN gap changes by −8 meV when squeezed and by +6 meV when stretched, so dE/d ln V is 0.35 eV and dE/dP is −3.9 meV per GPa.", "The least direct gap changes by +1 meV when squeezed and by −2 meV when stretched, so its dE/d ln V is −0.07 eV and its dE/dP is 0.7 meV per GPa.", "A small strain leads to a lower energy, so the structure may be unstable, and these results are for it with its symmetry kept.", "A slope of under 1 eV in the volume is within the method's error, so even its sign is unsure.", "The remaining notes are on the crystal's structure and ground state.", "The crystal lies 40 meV per atom above another structure of this formula, one from the Materials Project in space group P4/nmm."]}, "run_times": {"this_property": ["r²SCAN relaxation in a fixed cell, 5 runs (12 atoms, 243 k-points): from 6 s (2 steps) to 10 s (3 steps) on 16 vCPUs (AMD EPYC), summing to 39 s.", "r²SCAN single point with band energies, 3 runs (12 atoms, 72 k-points, bands at 27 k-points): 12 to 13 s each on 4 vCPUs (AMD EPYC), summing to 37 s.", "Together these used 13 vCPU-minutes."]}}